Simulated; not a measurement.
{"formula": "TiFe4Si2", "space_group": "P4_2/mnm", "property": "electric field gradients and quadrupole couplings", "method": {"name": "r²SCAN", "program": "dft", "known_error": "In our tests on 74 crystals, none a known magnet or with a U, 83 quadrupole couplings lay typically 10% from the measured ones, but small ones can be far off, and in four salts with nearly degenerate d orbitals Fe's Mössbauer splittings were mostly 1.6 to 3 times too large."}, "notes": ["The gradients are for atoms at rest. Vzz is the tensor's principal value of largest size. A coupling is the size of eQVzz/h, for the isotope's tabulated quadrupole moment Q (Stone, IAEA, INDC(NDS)-0833, 2021).", "The gradients are those of the magnetic state, whose order, uneven filling of the orbitals or slight distortion can give a site a gradient or an asymmetry that the structure's symmetry forbids. Where it makes a site's atoms differ, the largest is given. An NQR line leaves out the hyperfine field of that order, which would split it.", "The remaining notes are on the crystal's structure and ground state.", "r²SCAN puts the magnetic metals Cr, Fe and Co too low in energy beside many of their compounds, so one that has been made can seem unstable, most of all where that element is among its competing phases.", "r²SCAN can give a metal moments that are too large, or that the real one lacks, and can choose the wrong order."], "caution": "Some of these results are doubtful; see the notes after them.", "structure": {"cell": {"a": 6.749, "c": 3.893}, "sites": [["Ti", "2a", 0, 0, 0], ["Fe", "8i", 0.14, 0.6067, 0], ["Si", "4f", 0.2882, 0.2882, 0]], "relaxed_in": "r²SCAN", "starting_structure": "a guess, made by putting other elements into a structure that a learned potential had relaxed, and scaling its cell"}, "values": {"sites": {"Ti": {"Vzz_1e21_V_per_m2": 3.62, "asymmetry": 0.73, "Vzz_axis": "along c", "isotope": "49Ti", "quadrupole_coupling_size_MHz": 21.6, "highest_NQR_line_MHz": 4.36}, "Fe": {"Vzz_1e21_V_per_m2": 4.66, "asymmetry": 0.56}, "Si": {"Vzz_1e21_V_per_m2": -2.47, "asymmetry": 0.99}}}, "ground_state": {"method": "r²SCAN", "program": "dft", "energy_above_hull_meV_per_atom": 121, "magnetic_order": "ferromagnetic"}, "notes_on_the_results": {"notes": ["At Fe and Si, a coarser mesh of k-points may change the gradient by up to a quarter, or by 0.04 × 10²¹ V/m² where it is small.", "Where the asymmetry is near 1, Vzz's sign and axis say little."]}, "run_times": {"this_property": ["r²SCAN single point with electric field gradients, 2 runs (14 atoms, spin-polarised): 35 s (504 k-points) and 56 s (1,024 k-points) on 16 vCPUs (AMD EPYC)."]}}